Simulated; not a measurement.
{"formula": "LiHgPu2O8", "space_group": "Cmmm", "property": "effective masses", "method": {"name": "r²SCAN without spin–orbit coupling or phonons, as the bare bands' conductivity masses, averaged over each edge's carriers at 300 K", "program": "The DFT code and BoltzTraP2 26.3.1", "known_error": "We have no test on magnets or on f bands, whose masses depend strongly on the functional."}, "notes": ["A carrier's mass is the harmonic mean over directions.", "The distance to the next band is the least at one k-point, among the states within 0.1 eV of the edge.", "A density-of-states mass is that of one band with both spins which would hold as many carriers.", "The moments are held in their order, which a real crystal may have lost at 300 K. Another order, even of nearly the same energy, can halve or double a heavy mass.", "Values are capped at 50 mₑ. A heavier mass is only rough, and the interpolation's noise can make it far too light.", "In reality an actinide's 5f bands are much changed by spin–orbit coupling and by correlation, which are left out, so the figures for any edge that is made of them are only a rough guide.", "Coordinates of k are in the reciprocal axes of the conventional cell.", "The remaining notes are on the crystal's structure and ground state.", "A partly filled 5f shell has several states in r²SCAN, and a calculation can end in one that is up to 0.1 eV per atom above the lowest, with another gap and another ranking of the magnetic orders.", "r²SCAN puts the filled 5f levels of plutonium too high and the empty ones too low, so the real gap may be much wider than r²SCAN's, as it was by 1.5 to 2 eV in our tests of three dioxides.", "r²SCAN can choose the wrong magnetic order, or give one to a crystal that really has none."], "caution": "Some of these results are doubtful; see the notes after them.", "values": {"electron_mass_mₑ": 0.6, "electron_masses_by_direction_mₑ": {"along c": 0.2, "along b": 37, "along a": "over 50"}, "electron_density_of_states_mass_mₑ": 2.7, "effective_density_of_conduction_states_at_300_K_per_cm3": 1.1e+20, "conduction_bottom_at": "zone-boundary point k = (0, 0, 0.5)", "distance_to_the_next_conduction_band_of_its_spin_eV": 0.51, "distance_to_the_conduction_bottom_of_the_other_spin_eV": 0.65, "hole_mass_mₑ": 0.66, "hole_masses_by_direction_mₑ": {"along c": 0.23, "along a": 6.1, "along b": "over 50"}, "hole_density_of_states_mass_mₑ": 3.1, "effective_density_of_valence_states_at_300_K_per_cm3": 1.3e+20, "valence_top_at": "zone-boundary point k = (0.5, 0.5, 0.5)", "distance_to_the_next_valence_band_of_its_spin_eV": 0.46, "distance_to_the_valence_top_of_the_other_spin_eV": 0.56}, "structure": {"cell": {"a": 6.619, "b": 7.068, "c": 7.093}, "sites": [["Li", "2a", 0, 0, 0], ["Hg", "2d", 0, 0, 0.5], ["Pu", "4l", 0, 0.5, 0.2388], ["O", "4g", 0.304, 0, 0], ["O", "4h", 0.3067, 0, 0.5], ["O", "8n", 0, 0.2446, 0.2325]], "relaxed_in": "r²SCAN", "starting_structure": "a calculated one from the Alexandria database"}, "ground_state": {"method": "r²SCAN", "program": "dft", "energy_above_hull_meV_per_atom": 64, "magnetic_order": "ferromagnetic", "kind_of_order_is_decided_in_this_method": false}, "notes_on_the_results": {"notes": ["Electrons, whose edge lies at the zone-boundary point k = (0, 0, 0.5): 0.20 mₑ along c, 36.6 along b and 57 along a, with a harmonic mean of 0.60. Their density-of-states mass, that of one band with both spins which would hold as many carriers as all their valleys do, is 2.66 mₑ. At the edge's own wavevector, the next band of its spin lies 0.71 eV higher. Among the states within 0.1 eV of the edge, that vertical distance falls to about 0.51 eV. The other spin's edge lies about 0.65 eV higher.", "Holes, whose edge lies at the zone-boundary point k = (0.5, 0.5, 0.5): 0.23 mₑ along c, 6.11 along a and 150 along b, with a harmonic mean of 0.66. Their density-of-states mass, that of one band with both spins which would hold as many carriers as all their valleys do, is 3.06 mₑ. At the edge's own wavevector, the next band of its spin lies 0.56 eV lower. Among the states within 0.1 eV of the edge, that vertical distance falls to about 0.46 eV. The other spin's edge lies about 0.56 eV lower.", "The gap of these bands, 0.27 eV, is well under HSE06's, 0.71, so a light band's mass is probably too light.", "The remaining notes are on the crystal's structure and ground state.", "The ground state's moments on plutonium are the spins alone, without the orbital moments that spin–orbit coupling brings. The real moments on plutonium, and their order, may be quite different, or they may vanish.", "The magnetic order is undecided, since the lowest states are too close to rank with confidence.", "The gap depends on the order: in r²SCAN and on the same k-points, another state, with opposed spins and no net moment, has a gap that is 0.07 eV wider."]}, "run_times": {"this_property": ["r²SCAN single point with band energies, 6 runs (12 atoms, 256 k-points, spin-polarised): from 17 s (bands at 64 k-points) to 45 s (bands at 257 k-points) on 16 vCPUs (Intel Xeon), summing to 3.3 min.", "BoltzTraP2, band interpolation and Boltzmann transport (12 atoms, 3 bands, 813 irreducible k-points): 31 s on 4 vCPUs (AMD EPYC).", "Together these used 54 vCPU-minutes."]}}